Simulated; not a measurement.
{"formula": "BaYZn3GaO7", "space_group": "P6_3mc", "property": "point defect", "of": {"defect": "O vacancy", "site": ["O", "6c", 0.4929, 0.5071, 0.2144]}, "method": {"name": "r²SCAN supercell at one k-point, searched from several starting structures in PBEsol, corrected for its size, and set against HSE06's band edges", "program": "VASP 6.6.1, with our DFT code for the band edges and the permittivity, and pydefect 0.10.1 for the correction", "known_error": "Seven anion vacancies' levels were 0.6 eV from measured ones on average; formation energies were 0.5 eV off for Schottky and Frenkel pairs, nearly all in halides, and a like calculation of neutral oxygen vacancies was 0.8 eV off."}, "notes": ["Charges from +2 to 0 were calculated, in a supercell of 78 atoms whose images lie 10.3 Å apart. There, at one mean-value k-point, away from Γ, VASP relaxed nine defect structures with PBEsol, and then, with r²SCAN, the best at each charge that the defect held. A relaxation stops, often at its first step in the second functional, once it is predicted to gain under 4 meV more in the first or 8 meV in the second, and that gain is counted. One that runs out of steps may have up to 50 meV left. The size correction (after Kumagai and Oba) uses a static permittivity of 16 to 33 by axis. Of three sites it is on the one that is lowest at a charge of +2, by 0.75 and 1.12 eV in PBEsol. Its other charges were started only there, and on another site its levels may differ.", "The remaining notes are on the crystal's structure and ground state.", "The gap in r²SCAN is typically 20 to 30% too narrow, by our tests."], "caution": "Some of these results are doubtful; see the notes after them.", "values": {"stable_charges": null, "transition_levels": null, "formation_energy_with_fermi_level_at_valence_band_top_eV": null, "formation_energy_with_fermi_level_in_mid_gap_eV": null}, "structure": {"cell": {"a": 6.336, "c": 10.304}, "sites": [["Ba", "2b", "1/3", "2/3", 0], ["Y", "2b", "1/3", "2/3", 0.3488], ["Zn", "6c", 0.1708, 0.8292, 0.6643], ["Ga", "2a", 0, 0, 0.4137], ["O", "2a", 0, 0, 0.2326], ["O", "6c", 0.1588, 0.8412, 0.4719], ["O", "6c", 0.4929, 0.5071, 0.2144]], "relaxed_in": "r²SCAN", "starting_structure": "a calculated one from the Materials Project"}, "ground_state": {"method": "r²SCAN", "program": "our DFT code", "energy_above_hull_meV_per_atom": 0, "magnetic_order": "none"}, "notes_on_the_results": {"notes": ["The band edges are HSE06's, by our DFT code, 4.0 eV apart. Aligned by the mean electrostatic potential, HSE06's valence-band top lies 0.87 eV below r²SCAN's, and its conduction-band bottom 0.31 eV above r²SCAN's, whose gap is 2.84 eV with the supercell's settings. Unless it is said below, a deep level stays put while those edges move, so its depth changes by that edge's shift.", "The defect's levels aren't settled, since the perfect crystal itself gains by the distortion that the defect sets off.", "What follows is what came out all the same, and none of it is settled. Started from the distortion around one of the defect's states, the perfect supercell falls by 0.47 eV in PBEsol, and each state's energy may hold a gain of that kind. As the Fermi level rises through the gap, the defect's charge goes from +2 to 0. (+2/0) lies 2.46 eV above the valence-band top and 1.56 eV below the conduction-band bottom. It takes more than one electron at once, but there the charge +1 lies 0.08 eV higher, so near that a negative U isn't shown.", "At a charge of +2, its 2 nearest Zn (at first 1.92 Å away) move about 0.5 Å outwards, and its nearest Y (at first 2.23 Å away) moves about 0.2 Å outwards. At a charge of 0, its 2 nearest Zn (at first 1.92 Å away) move about 0.3 Å inwards, and its nearest Y (at first 2.23 Å away) moves about 0.05 Å outwards.", "Formation energy, not settled: 0.02 eV with the Fermi level in mid-gap (−4.00 eV at the valence-band top and 0.92 eV at the conduction-band bottom), under the conditions of growth that favour the defect most, with a chemical potential, counted from the element at 0 K, of −3.31 eV for O, in equilibrium with solid Y₂O₃ from the Materials Project, solid Ba₃Ga₄O₉ from the Materials Project, solid Ba₆Y₂Ga₄O₁₅ from the Materials Project and solid BaZn₁₃ from the Materials Project. Under the conditions that favour it least, it costs 2.21 eV more. Where the energy is below zero, the defect would form until it had moved the Fermi level.", "At a charge of 0 the defect can capture a hole from the valence-band top, which frees 2.38 eV. Its luminescence isn't settled, since its levels aren't, so these numbers are only for information. The atoms then move, by 10.3 amu^½ Å in mass-weighted distance, and give 1.36 eV to phonons, so the emission peaks at 1.02 eV. Of that relaxation, 0.41 eV is the correction for the cell's size, mostly for the ions' polarisation beyond it. The motion and its forces are only those within the cell. By the forces that set off that motion, the phonons' mean energy is 35 meV, and so the Huang–Rhys factor is 39. That makes the band 0.52 eV wide at half its height in the cold, and 0.67 eV at 300 K. The two states' parabolas cross 0.19 eV up, which is the classical barrier to capture without light. Any error in HSE06's gap passes into these energies. This capture is at the level (+1/0), 2.38 eV above the valence-band top and 1.64 eV below the conduction-band bottom. That isn't among the levels above, since the state at a charge of +1 misses being stable by 0.08 eV where it comes nearest. In that state, with one unpaired electron and 55% of the atoms' spin on two Zn and two O, its 2 nearest Zn (at first 1.92 Å away) move by under 0.05 Å on average, and its nearest Y (at first 2.23 Å away) moves about 0.15 Å outwards.", "No run was made at a negative charge, since the search stops where PBEsol shows no level of the defect's own for more electrons, so such a state isn't ruled out."]}, "run_times": {"this_property": ["Our DFT code, r²SCAN single point (26 atoms, 48 k-points): 32 s on 4 vCPUs (AMD EPYC).", "Our DFT code, HSE06 single point (26 atoms, 48 k-points): 83 s on 16 vCPUs (AMD EPYC).", "Our DFT code, r²SCAN single point with band energies (26 atoms, 75 k-points, bands at 4 k-points): 23 s on 4 vCPUs (AMD EPYC).", "Our DFT code, r²SCAN DFPT Γ-point phonons, permittivity and Born charges with their ground state (26 atoms, 75 k-points, further k-points of its own for the field's response): 2.0 min on 16 vCPUs (AMD EPYC).", "pydefect, finite-size charge corrections, 10 runs: 2 to 3 s each on 4 vCPUs, summing to 23 s.", "Its runs, timed or not, include those on the perfect crystal, and any on an element, but not those behind its hull of competing phases."]}}